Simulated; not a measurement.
{"series": "added F, on bare Mo(100)", "what_changes": "the coverage", "about": "These values are gathered from the members' own records, and the series may have further members that aren't given here. A pair of members is compared in the methods that have both. The methods disagree on it if two put it in opposite orders, each by more than any stated margin, and it's otherwise too close to tell if one is within that margin. Signs are counted likewise. A percentage is null where the mean size is within the margin. Agreement between methods doesn't show that they're right.", "quantities": [{"quantity": "the mean energy of 1/2 F₂(g) → F(surface), in eV", "methods_and_checks": ["r²SCAN+rVV10, on the lowest structures that a search on learned potentials and DFT's relaxations found. A mean or a change counts from the starting surface. RPBE and rev-vdW-DF2 are single points on the r²SCAN+rVV10 structures and lattice, and of those only rev-vdW-DF2 has dispersion. The cell keeps the untreated lattice, so a modified layer can be strained. Energies have no zero-point, thermal or spin–orbit terms, and none is a barrier. Against measurements, r²SCAN+rVV10 overbound atoms on metals by a mean 12% of their bonds (28% for halogens), where RPBE erred by 5%, and its shifts of levels were off by 38%. Both missed our marks."], "members": [{"member": "1.3 per nm², or 1/8 for each (1×1) cell of the unreconstructed face", "note": "The added atoms lie on the surface, and break none of its back bonds. These changes count from a shifted, turned or mirrored copy of the starting surface, which is nearer to this structure. Its own record lists a doubt.", "r²SCAN+rVV10": -4.61, "RPBE": -4.08, "rev-vdW-DF2": -4.33}, {"member": "2.5 per nm², or 1/4 for each (1×1) cell of the unreconstructed face", "note": "The added atoms lie on the surface, and break none of its back bonds. These changes count from a shifted, turned or mirrored copy of the starting surface, which is nearer to this structure. Its own record lists a doubt.", "r²SCAN+rVV10": -4.63, "RPBE": -4.09, "rev-vdW-DF2": -4.35}, {"member": "5.1 per nm², or 1/2 for each (1×1) cell of the unreconstructed face", "note": "The added atoms lie on the surface, and break none of its back bonds. Its own record lists a doubt.", "r²SCAN+rVV10": -4.59, "RPBE": -4.0, "rev-vdW-DF2": -4.34}, {"member": "7.6 per nm², or 3/4 for each (1×1) cell of the unreconstructed face", "note": "The added atoms lie on the surface, and break none of its back bonds. New bonds among the surface's own atoms: 2 Mo–Mo. These changes count from a shifted, turned or mirrored copy of the starting surface, which is nearer to this structure. Its own record lists a doubt.", "r²SCAN+rVV10": -4.6, "RPBE": -4.02, "rev-vdW-DF2": -4.33}, {"member": "10.1 per nm², or 1 for each (1×1) cell of the unreconstructed face", "note": "The added atoms lie on the surface, and break none of its back bonds. Its own record lists a doubt.", "r²SCAN+rVV10": -4.55, "RPBE": -3.94, "rev-vdW-DF2": -4.29}, {"member": "15.2 per nm², or 3/2 for each (1×1) cell of the unreconstructed face", "note": "The added atoms lie on the surface, and break none of its back bonds. Its own record lists a doubt.", "r²SCAN+rVV10": -4.24, "RPBE": -3.55, "rev-vdW-DF2": -3.96}, {"member": "20.2 per nm², or 2 for each (1×1) cell of the unreconstructed face", "note": "Back bonds broken in the cell: 6. Added atoms that lie beneath a neighbour: 3. Atoms other than H, N, O, S and halogens that lie over 1.2 Å from the starting places that they best match: 1 Mo (up to 3.8 Å; 1 lifted by over 1.5 Å, and at most 3.2). New bonds among the surface's own atoms: 1 Mo–Mo. Its own record lists a doubt.", "r²SCAN+rVV10": -3.95, "RPBE": -3.34, "rev-vdW-DF2": -3.68}, {"member": "30.3 per nm², or 3 for each (1×1) cell of the unreconstructed face", "note": "Back bonds broken in the cell: 24. Added atoms that lie beneath a neighbour: 7. Atoms other than H, N, O, S and halogens that lie over 1.2 Å from the starting places that they best match: 4 Mo (up to 5.5 Å; 4 lifted by over 1.5 Å, and at most 4.2). New bonds among the surface's own atoms: 1 Mo–Mo. Its own record lists a doubt.", "r²SCAN+rVV10": -3.76, "RPBE": -3.2, "rev-vdW-DF2": -3.47}], "agreement": {"margin": 0.03, "all methods": {"on_each_member's_sign": {"agree": 8, "disagree": 0}, "on_each_pair's_order": {"agree": 22, "disagree": 0, "too_close_to_tell": 6}}, "RPBE against r²SCAN+rVV10": {"on_each_member's_sign": {"agree": 8, "disagree": 0}, "on_each_pair's_order": {"agree": 23, "disagree": 0, "too_close_to_tell": 5}, "mean_difference": 0.589, "mean_absolute_difference_as_percent_of_the_mean_size": 13.5, "mean_absolute_difference_in_changes_between_members_as_percent_of_their_mean_size": 15.5}, "rev-vdW-DF2 against r²SCAN+rVV10": {"on_each_member's_sign": {"agree": 8, "disagree": 0}, "on_each_pair's_order": {"agree": 22, "disagree": 0, "too_close_to_tell": 6}, "mean_difference": 0.272, "mean_absolute_difference_as_percent_of_the_mean_size": 6.2, "mean_absolute_difference_in_changes_between_members_as_percent_of_their_mean_size": 4.0}}}, {"quantity": "the change of the work function, in eV", "methods_and_checks": [{"for": ["1.3 per nm², or 1/8 for each (1×1) cell of the unreconstructed face", "2.5 per nm², or 1/4 for each (1×1) cell of the unreconstructed face", "5.1 per nm², or 1/2 for each (1×1) cell of the unreconstructed face", "7.6 per nm², or 3/4 for each (1×1) cell of the unreconstructed face", "10.1 per nm², or 1 for each (1×1) cell of the unreconstructed face", "15.2 per nm², or 3/2 for each (1×1) cell of the unreconstructed face"], "about": "r²SCAN+rVV10, on the lowest structures that a search on learned potentials and DFT's relaxations found. A mean or a change counts from the starting surface. RPBE and rev-vdW-DF2 are single points on the r²SCAN+rVV10 structures and lattice, and of those only rev-vdW-DF2 has dispersion. The cell keeps the untreated lattice, so a modified layer can be strained. Energies have no zero-point, thermal or spin–orbit terms, and none is a barrier. Against measurements, r²SCAN+rVV10 overbound atoms on metals by a mean 12% of their bonds (28% for halogens), where RPBE erred by 5%, and its shifts of levels were off by 38%. Both missed our marks."}, {"for": ["20.2 per nm², or 2 for each (1×1) cell of the unreconstructed face", "30.3 per nm², or 3 for each (1×1) cell of the unreconstructed face"], "about": "r²SCAN+rVV10, on the lowest structures that a search on learned potentials and DFT's relaxations found. A mean or a change counts from the starting surface. RPBE and rev-vdW-DF2 are single points on the r²SCAN+rVV10 structures and lattice, and of those only rev-vdW-DF2 has dispersion. The cell keeps the untreated lattice, so a modified layer can be strained. Energies have no zero-point, thermal or spin–orbit terms, and none is a barrier. Against measurements, r²SCAN+rVV10 overbound atoms on metals by a mean 12% of their bonds (28% for halogens), where RPBE erred by 5%, and its shifts of levels were off by 38%. Both missed our marks. A rebuilt layer's shift of levels depends on the structure that its search ended in, which all the methods share. In 76 such layers a second search moved it by a mean 22% (0.24 eV) in r²SCAN+rVV10, and by up to 2 eV, with a change of sign. It moved 78 plain overlayers' shifts by a mean 4%, and seven of those by 0.05 to 0.5 eV."}], "members": [{"member": "1.3 per nm², or 1/8 for each (1×1) cell of the unreconstructed face", "note": "Its own record lists a doubt.", "r²SCAN+rVV10": 0.16, "RPBE": 0.18, "rev-vdW-DF2": 0.17}, {"member": "2.5 per nm², or 1/4 for each (1×1) cell of the unreconstructed face", "note": "Its own record lists a doubt.", "r²SCAN+rVV10": 0.42, "RPBE": 0.43, "rev-vdW-DF2": 0.42}, {"member": "5.1 per nm², or 1/2 for each (1×1) cell of the unreconstructed face", "note": "Its own record lists a doubt.", "r²SCAN+rVV10": 0.54, "RPBE": 0.56, "rev-vdW-DF2": 0.55}, {"member": "7.6 per nm², or 3/4 for each (1×1) cell of the unreconstructed face", "note": "Its own record lists a doubt.", "r²SCAN+rVV10": 1.2, "RPBE": 1.17, "rev-vdW-DF2": 1.12}, {"member": "10.1 per nm², or 1 for each (1×1) cell of the unreconstructed face", "note": "Its own record lists a doubt.", "r²SCAN+rVV10": 1.73, "RPBE": 1.69, "rev-vdW-DF2": 1.63}, {"member": "15.2 per nm², or 3/2 for each (1×1) cell of the unreconstructed face", "note": "Its own record lists a doubt.", "r²SCAN+rVV10": 2.77, "RPBE": 2.58, "rev-vdW-DF2": 2.52}, {"member": "20.2 per nm², or 2 for each (1×1) cell of the unreconstructed face", "note": "Its own record lists a doubt.", "r²SCAN+rVV10": 2.28, "RPBE": 2.14, "rev-vdW-DF2": 1.99}, {"member": "30.3 per nm², or 3 for each (1×1) cell of the unreconstructed face", "note": "Its own record lists a doubt.", "r²SCAN+rVV10": 2.43, "RPBE": 2.17, "rev-vdW-DF2": 1.99}], "agreement": {"margin": 0.03, "all methods": {"on_each_member's_sign": {"agree": 8, "disagree": 0}, "on_each_pair's_order": {"agree": 27, "disagree": 0, "too_close_to_tell": 1}}, "RPBE against r²SCAN+rVV10": {"on_each_member's_sign": {"agree": 8, "disagree": 0}, "on_each_pair's_order": {"agree": 27, "disagree": 0, "too_close_to_tell": 1}, "mean_difference": -0.0762, "mean_absolute_difference_as_percent_of_the_mean_size": 6.2, "mean_absolute_difference_in_changes_between_members_as_percent_of_their_mean_size": 10.2}, "rev-vdW-DF2 against r²SCAN+rVV10": {"on_each_member's_sign": {"agree": 8, "disagree": 0}, "on_each_pair's_order": {"agree": 27, "disagree": 0, "too_close_to_tell": 1}, "mean_difference": -0.142, "mean_absolute_difference_as_percent_of_the_mean_size": 10.2, "mean_absolute_difference_in_changes_between_members_as_percent_of_their_mean_size": 15.9}}}, {"quantity": "the energy to take off Mo(g), in eV", "methods_and_checks": ["r²SCAN+rVV10. Each value is one local removal from the lowest structure that a search found, with ligands from within 5 Å. What stays behind was only relaxed, so a value is an upper bound, and can jump by several eV between members with the atom that was within reach and how well its hole heals. All the methods share those structures, so their agreement doesn't make such a jump a trend in etching. None has been checked against a measurement. RPBE and rev-vdW-DF2 are single points on the r²SCAN+rVV10 structures and lattice, and of those only rev-vdW-DF2 has dispersion. The cell keeps the untreated lattice, so a modified layer can be strained. Energies have no zero-point, thermal or spin–orbit terms, and none is a barrier."], "members": [{"member": "1.3 per nm², or 1/8 for each (1×1) cell of the unreconstructed face", "note": "Bonds cut: 6 Mo–Mo and 1 Mo–F. Its own record lists a doubt.", "r²SCAN+rVV10": 6.44, "RPBE": 5.84, "rev-vdW-DF2": 7.1}, {"member": "2.5 per nm², or 1/4 for each (1×1) cell of the unreconstructed face", "note": "Bonds cut: 6 Mo–Mo and 1 Mo–F. Its own record lists a doubt.", "r²SCAN+rVV10": 6.4, "RPBE": 5.81, "rev-vdW-DF2": 7.07}, {"member": "5.1 per nm², or 1/2 for each (1×1) cell of the unreconstructed face", "note": "Bonds cut: 4 Mo–Mo and 1 Mo–F. With the rest in its lowest known form it would be 6.14 eV in r²SCAN+rVV10, by a run with a doubt. Its own record lists a doubt.", "r²SCAN+rVV10": 6.26, "RPBE": 5.62, "rev-vdW-DF2": 7.0}, {"member": "7.6 per nm², or 3/4 for each (1×1) cell of the unreconstructed face", "note": "Bonds cut: 6 Mo–Mo and 2 Mo–F. Its own record lists a doubt.", "r²SCAN+rVV10": 6.75, "RPBE": 5.77, "rev-vdW-DF2": 7.32}, {"member": "10.1 per nm², or 1 for each (1×1) cell of the unreconstructed face", "note": "Bonds cut: 4 Mo–Mo and 2 Mo–F. Its own record lists a doubt.", "r²SCAN+rVV10": 7.46, "RPBE": 6.69, "rev-vdW-DF2": 8.11}, {"member": "15.2 per nm², or 3/2 for each (1×1) cell of the unreconstructed face", "note": "Bonds cut: 4 Mo–Mo and 3 Mo–F. With the rest in its lowest known form it would be 7.04 eV in r²SCAN+rVV10, by a run with a doubt. Its own record lists a doubt.", "r²SCAN+rVV10": 7.3, "RPBE": 6.8, "rev-vdW-DF2": 8.02}], "agreement": {"margin": 0.03, "all methods": {"on_each_member's_sign": {"agree": 6, "disagree": 0}, "on_each_pair's_order": {"agree": 11, "disagree": 3, "too_close_to_tell": 1}}, "RPBE against r²SCAN+rVV10": {"on_each_member's_sign": {"agree": 6, "disagree": 0}, "on_each_pair's_order": {"agree": 11, "disagree": 3, "too_close_to_tell": 1}, "mean_difference": -0.68, "mean_absolute_difference_as_percent_of_the_mean_size": 10.0, "mean_absolute_difference_in_changes_between_members_as_percent_of_their_mean_size": 33.1}, "rev-vdW-DF2 against r²SCAN+rVV10": {"on_each_member's_sign": {"agree": 6, "disagree": 0}, "on_each_pair's_order": {"agree": 14, "disagree": 0, "too_close_to_tell": 1}, "mean_difference": 0.668, "mean_absolute_difference_as_percent_of_the_mean_size": 9.9, "mean_absolute_difference_in_changes_between_members_as_percent_of_their_mean_size": 11.9}}}, {"quantity": "the energy to take off MoF₄(g), in eV", "methods_and_checks": ["r²SCAN+rVV10. Each value is one local removal from the lowest structure that a search found, with ligands from within 5 Å. What stays behind was only relaxed, so a value is an upper bound, and can jump by several eV between members with the atom that was within reach and how well its hole heals. All the methods share those structures, so their agreement doesn't make such a jump a trend in etching. None has been checked against a measurement. RPBE and rev-vdW-DF2 are single points on the r²SCAN+rVV10 structures and lattice, and of those only rev-vdW-DF2 has dispersion. The cell keeps the untreated lattice, so a modified layer can be strained. Energies have no zero-point, thermal or spin–orbit terms, and none is a barrier."], "members": [{"member": "5.1 per nm², or 1/2 for each (1×1) cell of the unreconstructed face", "note": "Bonds cut: 7 Mo–F and 4 Mo–Mo. It had 1 of its 4 ligands, and took 3 from other atoms. Its own record lists a doubt.", "r²SCAN+rVV10": 7.56, "RPBE": 5.53, "rev-vdW-DF2": 7.25}, {"member": "7.6 per nm², or 3/4 for each (1×1) cell of the unreconstructed face", "note": "Bonds cut: 7 Mo–F and 6 Mo–Mo. It had 1 of its 4 ligands, and took 3 from other atoms. Its own record lists a doubt.", "r²SCAN+rVV10": 7.53, "RPBE": 5.46, "rev-vdW-DF2": 7.15}, {"member": "10.1 per nm², or 1 for each (1×1) cell of the unreconstructed face", "note": "Bonds cut: 6 Mo–F and 4 Mo–Mo. It had 2 of its 4 ligands, and took 2 from other atoms. Its own record lists a doubt.", "r²SCAN+rVV10": 6.95, "RPBE": 4.71, "rev-vdW-DF2": 6.65}, {"member": "15.2 per nm², or 3/2 for each (1×1) cell of the unreconstructed face", "note": "Bonds cut: 4 Mo–Mo and 5 Mo–F. It had 3 of its 4 ligands, and took 1 from other atoms. Its own record lists a doubt.", "r²SCAN+rVV10": 4.81, "RPBE": 1.98, "rev-vdW-DF2": 4.46}, {"member": "20.2 per nm², or 2 for each (1×1) cell of the unreconstructed face", "note": "Bonds cut: 3 Mo–F. It had 4 of its 4 ligands already. Its own record lists a doubt.", "r²SCAN+rVV10": 2.16, "RPBE": 0.75, "rev-vdW-DF2": 1.95}, {"member": "30.3 per nm², or 3 for each (1×1) cell of the unreconstructed face", "note": "Bonds cut: 4 Mo–F. It had 4 of its 4 ligands already. Its own record lists a doubt.", "r²SCAN+rVV10": 2.74, "RPBE": 0.67, "rev-vdW-DF2": 2.06}], "agreement": {"margin": 0.03, "all methods": {"on_each_member's_sign": {"agree": 6, "disagree": 0}, "on_each_pair's_order": {"agree": 13, "disagree": 1, "too_close_to_tell": 1}}, "RPBE against r²SCAN+rVV10": {"on_each_member's_sign": {"agree": 6, "disagree": 0}, "on_each_pair's_order": {"agree": 13, "disagree": 1, "too_close_to_tell": 1}, "mean_difference": -2.11, "mean_absolute_difference_as_percent_of_the_mean_size": 39.8, "mean_absolute_difference_in_changes_between_members_as_percent_of_their_mean_size": 17.8}, "rev-vdW-DF2 against r²SCAN+rVV10": {"on_each_member's_sign": {"agree": 6, "disagree": 0}, "on_each_pair's_order": {"agree": 14, "disagree": 0, "too_close_to_tell": 1}, "mean_difference": -0.372, "mean_absolute_difference_as_percent_of_the_mean_size": 7.0, "mean_absolute_difference_in_changes_between_members_as_percent_of_their_mean_size": 6.0}}}, {"quantity": "the energy to take off MoF₆(g), in eV", "methods_and_checks": ["r²SCAN+rVV10. Each value is one local removal from the lowest structure that a search found, with ligands from within 5 Å. What stays behind was only relaxed, so a value is an upper bound, and can jump by several eV between members with the atom that was within reach and how well its hole heals. All the methods share those structures, so their agreement doesn't make such a jump a trend in etching. None has been checked against a measurement. RPBE and rev-vdW-DF2 are single points on the r²SCAN+rVV10 structures and lattice, and of those only rev-vdW-DF2 has dispersion. The cell keeps the untreated lattice, so a modified layer can be strained. Energies have no zero-point, thermal or spin–orbit terms, and none is a barrier."], "members": [{"member": "7.6 per nm², or 3/4 for each (1×1) cell of the unreconstructed face", "note": "Bonds cut: 10 Mo–F and 6 Mo–Mo. It had 2 of its 6 ligands, and took 4 from other atoms. Its own record lists a doubt.", "r²SCAN+rVV10": 9.63, "RPBE": 7.11, "rev-vdW-DF2": 8.63}, {"member": "10.1 per nm², or 1 for each (1×1) cell of the unreconstructed face", "note": "Bonds cut: 10 Mo–F and 4 Mo–Mo. It had 2 of its 6 ligands, and took 4 from other atoms. Its own record lists a doubt.", "r²SCAN+rVV10": 9.16, "RPBE": 6.44, "rev-vdW-DF2": 8.24}, {"member": "15.2 per nm², or 3/2 for each (1×1) cell of the unreconstructed face", "note": "Bonds cut: 4 Mo–Mo and 9 Mo–F. It had 3 of its 6 ligands, and took 3 from other atoms. Its own record lists a doubt.", "r²SCAN+rVV10": 5.71, "RPBE": 2.03, "rev-vdW-DF2": 4.72}, {"member": "20.2 per nm², or 2 for each (1×1) cell of the unreconstructed face", "note": "Bonds cut: 3 Mo–F. It had 6 of its 6 ligands already. Its own record lists a doubt.", "r²SCAN+rVV10": 2.37, "RPBE": 0.22, "rev-vdW-DF2": 1.57}, {"member": "30.3 per nm², or 3 for each (1×1) cell of the unreconstructed face", "note": "Bonds cut: 9 Mo–F. It had 6 of its 6 ligands, but by the net change it left 4 of those behind, and took 4 from other atoms. Its own record lists a doubt.", "r²SCAN+rVV10": 2.66, "RPBE": 0.89, "rev-vdW-DF2": 1.88}], "agreement": {"margin": 0.03, "all methods": {"on_each_member's_sign": {"agree": 5, "disagree": 0}, "on_each_pair's_order": {"agree": 10, "disagree": 0}}, "RPBE against r²SCAN+rVV10": {"on_each_member's_sign": {"agree": 5, "disagree": 0}, "on_each_pair's_order": {"agree": 10, "disagree": 0}, "mean_difference": -2.57, "mean_absolute_difference_as_percent_of_the_mean_size": 43.5, "mean_absolute_difference_in_changes_between_members_as_percent_of_their_mean_size": 20.9}, "rev-vdW-DF2 against r²SCAN+rVV10": {"on_each_member's_sign": {"agree": 5, "disagree": 0}, "on_each_pair's_order": {"agree": 10, "disagree": 0}, "mean_difference": -0.898, "mean_absolute_difference_as_percent_of_the_mean_size": 15.2, "mean_absolute_difference_in_changes_between_members_as_percent_of_their_mean_size": 3.0}}}]}